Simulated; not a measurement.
{"formula": "MgZnBr4", "space_group": "C2/m", "property": "spin–orbit splittings at the band edges", "method": {"name": "r²SCAN with spin–orbit coupling", "program": "dft", "known_error": "In our tests on 11 semiconductors with no atom heavier than tellurium, r²SCAN's split-off energies were typically 5% under the measured ones (in Carrier and Wei, arXiv:cond-mat/0403409), while its gaps are usually too narrow, and its spin splittings have had only one test against measurement (Sakano et al., arXiv:1205.3005)."}, "notes": ["The bands, and so the gap, were made self-consistent with spin–orbit coupling, with no atom moved.", "The crystal has an inversion, which with time reversal keeps every level twofold, so no band's spins are split.", "Coordinates of k are in the reciprocal axes of the conventional cell.", "The remaining notes are on the crystal's structure and ground state.", "The gap of a halide in r²SCAN+rVV10 is typically 25 to 35% too narrow, by our tests."], "structure": {"cell": {"a": 14.089, "b": 3.776, "c": 6.543, "beta": 117.65}, "sites": [["Mg", "2a", 0, 0, 0], ["Zn", "2d", 0, 0.5, 0.5], ["Br", "4i", 0.1189, 0, 0.4571], ["Br", "4i", 0.3803, 0, 0.0516]], "relaxed_in": "r²SCAN+rVV10", "starting_structure": "a calculated one from the Alexandria database"}, "values": {"r²SCAN_gap_without_the_coupling_eV": 3.97, "r²SCAN_gap_with_the_coupling_eV": 3.87, "valence_top_at": "near k = (0.36, 0, −0.28)", "conduction_bottom_at": "Γ", "valence_spin_splitting_meV": 0, "valence_spin_splitting_coefficient_α_eV_Å": 0, "conduction_spin_splitting_meV": 0, "conduction_spin_splitting_coefficient_α_eV_Å": 0}, "ground_state": {"method": "r²SCAN+rVV10", "program": "dft", "energy_above_hull_meV_per_atom": 25, "magnetic_order": "none"}, "notes_on_the_results": {"notes": ["Without the coupling, neither edge is a threefold level that lies clear of the other bands, so no split-off energy is given."]}, "run_times": {"this_property": ["r²SCAN single point, 2 runs (6 atoms): 9 s (60 k-points) and 11 s (240 k-points) on 4 vCPUs (Intel Xeon).", "r²SCAN single point with band energies, 2 runs (6 atoms, 60 k-points): 11 s (bands at 113 k-points) and 11 s (bands at 34 k-points) on 4 vCPUs (Intel Xeon).", "r²SCAN+SOC single point with band energies (6 atoms, 60 k-points, with a search for the band edges over many further k-points): 10 s on 16 vCPUs (Intel Xeon).", "Together these used 5.5 vCPU-minutes."]}}